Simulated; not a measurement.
{"formula": "Lu2CH2", "space_group": "P-3m1", "property": "relaxed structure and formation energy", "method": {"name": "r²SCAN", "program": "dft", "known_error": "On compounds other than oxides and halides in our tests, it missed measured formation enthalpies by 0.06 eV per atom and volumes by 1.6% on average. Its competing phases and elements may have used any of our builds. Put on one zero, their energies agreed within 0.13 meV per atom in nine of ten, but about one magnetic run in fifty ended in another state."}, "notes": ["A learned potential took the relaxation's first steps, and DFT finished it. No distortion of lower symmetry was looked for, except any that an order of spins or orbitals brings, so the crystal may be unstable against one.", "The hull is built from a list of measured and predicted phases of these elements, in the same method. Most of those were relaxed by a learned potential and then loosely by DFT, which in a few left the potential's cell as it was.", "The states at the Fermi level are averaged over about 0.1 eV.", "The formation energy leaves out zero-point energy, which matters with so much hydrogen.", "The formation energy is relative to hcp Lu (ferromagnetic in r²SCAN, unlike the real metal; the moments lower that metal by about 25 meV per Lu atom), graphite and H₂ molecules.", "Our list of phases has no other structure of this formula, so none was compared."], "structure": {"cell": {"a": 3.535, "c": 5.762}, "sites": [["Lu", "2d", "1/3", "2/3", 0.2253], ["C", "1a", 0, 0, 0], ["H", "2d", "1/3", "2/3", 0.6098]], "relaxed_in": "r²SCAN", "before_relaxation": {"source": "a calculated one, made by putting other elements into a structure from the Materials Project or the Crystallography Open Database and relaxing it with the learned potential PET-OMat", "space_group": "P-3m1", "cell": {"a": 3.55, "c": 5.779}, "sites": [["Lu", "2d", "1/3", "2/3", 0.2238], ["C", "1a", 0, 0, 0], ["H", "2d", "1/3", "2/3", 0.6078]]}}, "values": {"formation_energy_eV_per_atom": -0.717, "energy_above_hull_meV_per_atom": 0, "cohesive_energy_eV_per_atom": 4.91, "band_gap_eV": 0.0, "states_at_fermi_level_per_eV_per_atom": 0.08, "unenhanced_sommerfeld_coefficient_mJ_per_K2_per_mol_of_atoms": 0.19, "density_g_per_cm3": 9.69, "volume_Å3_per_atom": 12.47, "magnetic_order": "none", "dimensions_of_bonding": 3, "is_polar": false, "nearest_neighbours_Å": {"Lu–H": 2.22, "Lu–C": 2.42}, "neighbours": {"Lu": "4 H (1 at 2.22 and 3 at 2.25 Å), 3 C at 2.42 Å and 9 Lu (3 at 3.30 and 6 at 3.54 Å)", "C": "6 Lu at 2.42 Å", "H": "4 Lu (1 at 2.22 and 3 at 2.25 Å)"}, "lowest_mixture_of_other_formulas": [{"formula": "LuH2", "space_group": "Fm-3m", "share_of_atoms": 0.525, "formation_energy_eV_per_atom": -0.758, "structure_is_from": "the Materials Project"}, {"formula": "Lu3C2H", "space_group": "Immm", "share_of_atoms": 0.3, "formation_energy_eV_per_atom": -0.626, "structure_is_by_analogy": true}, {"formula": "Lu3C4", "space_group": "P4/mnc", "share_of_atoms": 0.175, "formation_energy_eV_per_atom": -0.508, "structure_is_from": "the Materials Project"}], "energy_above_that_mixture_meV_per_atom": -42}, "notes_on_the_results": {"notes": ["Through its 3 C and 4 H, Lu shares edges with 12 Lu, and corners with 3 Lu.", "The relaxed crystal is itself among the listed phases, one built by analogy.", "No lower state came from starting with parallel spins.", "Its electrons could fill whole bands, but these overlap the next by at least 1.12 eV."]}, "run_times": {"relaxation_and_ground_state": ["The learned potential PET-MAD, first guess at the structure, which DFT may not use (5 atoms): 11 s on 4 vCPUs (AMD EPYC).", "r²SCAN single point, 5 runs (5 atoms): from 4 s (600 k-points, spin-polarised, light settings) to 8 s (196 k-points, spin-polarised) on 4 vCPUs, summing to 30 s.", "r²SCAN relaxation (5 atoms, 756 k-points, 6 steps): 11 s on 4 vCPUs (Intel Xeon 6975P-C).", "r²SCAN single point with band energies (5 atoms, 847 k-points, bands at 348 k-points): 16 s on 4 vCPUs (Intel Xeon Platinum 8488C).", "Together these used 4.5 vCPU-minutes."]}}